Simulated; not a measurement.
{"formula": "Co3Te4", "space_group": "C2/m", "property": "relaxed structure and formation energy", "method": {"name": "r²SCAN", "program": "dft", "known_error": "On magnetic metals in our tests, it missed measured formation enthalpies by 0.08 eV per atom and volumes by 2% on average. Its competing phases and elements may have used any of our builds. Put on one zero, their energies agreed within 0.13 meV per atom in nine of ten, but about one magnetic run in fifty ended in another state."}, "notes": ["A learned potential took the relaxation's first steps, and DFT finished it. No distortion of lower symmetry was looked for, except any that an order of spins or orbitals brings, so the crystal may be unstable against one.", "The values with spin–orbit coupling rest on a further run, with no atom moved and the spins started along c. All the others leave it out.", "The hull is built from a list of measured and predicted phases of these elements, in the same method. Most of those were relaxed by a learned potential and then loosely by DFT, which in a few left the potential's cell as it was.", "In our tests the cohesive energies of 22 transition metals missed by 0.4 eV per atom on average, and a compound carries its elements' errors in proportion.", "The states at the Fermi level are averaged over about 0.1 eV.", "A label such as Co1 counts that element's sites, in the structure's order.", "The formation energy is relative to ferromagnetic fcc Co (lower in r²SCAN than its usual form) and trigonal Te.", "r²SCAN can give a metal moments that are too large, or that the real one lacks, and can choose the wrong order.", "r²SCAN puts the magnetic metals Cr, Fe and Co too low in energy beside many of their compounds, so this crystal's energy above the hull may be too high."], "values": {"formation_energy_eV_per_atom": -0.091, "energy_above_hull_meV_per_atom": 52, "cohesive_energy_eV_per_atom": 3.41, "band_gap_eV": 0.0, "states_at_fermi_level_per_eV_per_atom": 0.34, "unenhanced_sommerfeld_coefficient_mJ_per_K2_per_mol_of_atoms": 0.8, "density_g_per_cm3": 8.0, "volume_Å3_per_atom": 20.39, "magnetic_order": "antiferromagnetic", "kind_of_order_is_decided_in_this_method": true, "net_moment_μB_per_formula_unit": 0.0, "formation_energy_with_spin_orbit_eV_per_atom": -0.085, "band_gap_with_spin_orbit_eV": 0.0, "states_at_fermi_level_with_spin_orbit_per_eV_per_atom": 0.34, "dimensions_of_bonding": 3, "is_polar": false, "nearest_neighbours_Å": {"Co–Te": 2.54}, "neighbours": {"Co1": "6 Te (4 at 2.67 and 2 at 2.69 Å) and 2 Co at 2.74 Å [CoTe₆ octahedron, angles 86 to 94°]", "Co2": "6 Te at 2.54 to 2.63 Å and 1 Co at 2.74 Å [CoTe₆ octahedron, angles 82 to 100°]", "Te1": "4 Co (1 at 2.54, 2 at 2.56 and 1 at 2.69 Å)", "Te2": "5 Co (1 at 2.61, 2 at 2.63 and 2 at 2.67 Å)"}, "lowest_mixture_of_other_formulas": [{"formula": "CoTe2", "space_group": "Pnnm", "share_of_atoms": 0.857, "formation_energy_eV_per_atom": -0.167, "structure_is_from": "the Materials Project"}, {"formula": "Co", "share_of_atoms": 0.143}], "energy_above_that_mixture_meV_per_atom": 52}, "structure": {"cell": {"a": 12.755, "b": 3.915, "c": 6.692, "beta": 121.33}, "sites": [["Co", "2a", 0, 0, 0], ["Co", "4i", 0.251, 0, 0.2586], ["Te", "4i", 0.133, 0, 0.4697], ["Te", "4i", 0.3687, 0, 0.0363]], "relaxed_in": "r²SCAN", "before_relaxation": {"source": "a calculated one from the Alexandria database", "space_group": "C2/m", "cell": {"a": 12.46, "b": 3.887, "c": 6.67, "beta": 120.85}, "sites": [["Co", "2a", 0, 0, 0], ["Co", "4i", 0.2563, 0, 0.2687], ["Te", "4i", 0.1254, 0, 0.4613], ["Te", "4i", 0.3678, 0, 0.0282]]}}, "notes_on_the_results": {"notes": ["Through its 6 Te, Co1 shares faces with 2 Co, edges with 2 Co, and corners with 12 Co (Co–Te–Co 128 to 129°). Through its 6 Te, Co2 shares a face with 1 Co, edges with 6 Co, and corners with 6 Co (Co–Te–Co 128 to 129°).", "Another structure of this formula, one built by analogy with a form of Co₃Se₄, in space group Fd-3m, lies 6 meV per atom above the crystal.", "The relaxed crystal is itself among the listed phases, one built by analogy with a form of Ni₃Te₄."]}, "run_times": {"relaxation_and_ground_state": ["The learned potential PET-OMat, first guess at the structure, which DFT may not use (7 atoms): 8 s on 4 vCPUs (AMD EPYC).", "r²SCAN single point, 5 runs (7 atoms): from 14 s (300 k-points, light settings) to 47 s (300 k-points, spin-polarised, light settings) on 4 vCPUs (AMD EPYC), summing to 2.1 min.", "r²SCAN single point, 23 runs (spin-polarised): from 10 s (14 atoms, 150 k-points, light settings) to 30 s (14 atoms, 180 k-points, light settings) on 16 vCPUs, summing to 7.1 min.", "r²SCAN relaxation, 4 runs (spin-polarised): from 24 s (7 atoms, 288 k-points, 6 steps) to 31 s (14 atoms, 144 k-points, 5 steps) on 16 vCPUs (AMD EPYC), summing to 1.8 min.", "r²SCAN single point with band energies (14 atoms, 324 k-points, bands at 241 k-points, spin-polarised): 59 s on 16 vCPUs (AMD EPYC).", "r²SCAN single point with density of states (14 atoms, 72 k-points, 576-point k-mesh for the density of states, spin-polarised): 36 s on 16 vCPUs (AMD EPYC).", "r²SCAN+SOC single point with density of states (14 atoms, 72 k-points, 576-point k-mesh for the density of states): 74 s on 16 vCPUs (AMD EPYC).", "Together these used 3.3 vCPU-hours."]}}